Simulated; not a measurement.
{"formula": "C20H18N8NiS4", "space_group": "P-1", "property": "effective masses", "method": {"name": "r²SCAN+rVV10 without spin–orbit coupling or phonons, as the bare bands' conductivity masses, averaged over each edge's carriers at 300 K", "program": "The DFT code and BoltzTraP2 26.3.1"}, "notes": ["A carrier's mass is the harmonic mean over directions.", "The distance to the next band is the least at one k-point, among the states within 0.1 eV of the edge.", "Values are capped at 50 mₑ. A heavier mass is only rough, and the interpolation's noise can make it far too light.", "Coordinates of k are in the reciprocal axes of the conventional cell."], "caution": "Some of these results are doubtful; see the notes after them.", "structure": {"cell": {"a": 7.307, "b": 9.104, "c": 9.481, "alpha": 92.6, "beta": 106.2, "gamma": 108.43}, "sites": [["Ni", "1a", 0, 0, 0], ["C", "2i", 0.0907, 0.1457, 0.3211], ["C", "2i", 0.1165, 0.2568, 0.4392], ["C", "2i", 0.1557, 0.0195, 0.339], ["C", "2i", 0.2509, 0.9873, 0.4785], ["C", "2i", 0.2617, 0.5106, 0.0191], ["C", "2i", 0.2686, 0.5252, 0.8769], ["C", "2i", 0.3614, 0.6182, 0.2886], ["C", "2i", 0.3728, 0.6346, 0.135], ["C", "2i", 0.4929, 0.7719, 0.0999], ["C", "2i", 0.4978, 0.7825, 0.9564], ["N", "2i", 0.1334, 0.3529, 0.5315], ["N", "2i", 0.3301, 0.9564, 0.5916], ["N", "2i", 0.3855, 0.6606, 0.8478], ["N", "2i", 0.3994, 0.6742, 0.7055], ["H", "2i", 0.1671, 0.4003, 0.0394], ["H", "2i", 0.1843, 0.4329, 0.7834], ["H", "2i", 0.2032, 0.578, 0.2874], ["H", "2i", 0.2878, 0.5812, 0.6342], ["H", "2i", 0.4424, 0.7287, 0.3628], ["H", "2i", 0.4097, 0.1148, 0.0768], ["H", "2i", 0.416, 0.1273, 0.8158], ["H", "2i", 0.3834, 0.7779, 0.6772], ["H", "2i", 0.4249, 0.5297, 0.3327], ["S", "2i", 0.0326, 0.8278, 0.8552], ["S", "2i", 0.1208, 0.8922, 0.1844]], "relaxed_in": "r²SCAN+rVV10", "starting_structure": "a measured one from the Crystallography Open Database"}, "values": {"electron_mass_mₑ": 5.7, "electron_masses_by_direction_mₑ": {"at 3° from c": 2.1, "at 19° from b": 30, "at 19° from the normal to the bc plane": "over 50"}, "electron_density_of_states_mass_mₑ": 9.0, "effective_density_of_conduction_states_at_300_K_per_cm3": 6.8e+20, "conduction_bottom_at": "near k = (−0.3, 0.07, 0.04)", "distance_to_the_next_conduction_band_eV": 0.1, "hole_mass_mₑ": 10, "hole_masses_by_direction_mₑ": {"at 8° from c": 3.8, "at 9° from a": 39, "at 3° from the normal to the ac plane": "over 50"}, "hole_density_of_states_mass_mₑ": 11, "effective_density_of_valence_states_at_300_K_per_cm3": 9.8e+20, "valence_top_at": "zone-boundary point k = (0, 0.5, −0.5)", "distance_to_the_next_valence_band_eV": 0.8}, "ground_state": {"method": "r²SCAN+rVV10", "program": "dft", "energy_above_hull_meV_per_atom": 283, "magnetic_order": "none"}, "notes_on_the_results": {"notes": ["Electrons, whose edge lies at a point near k = (−0.3, 0.07, 0.04): 2.11 mₑ at 3° from c, 29.6 at 19° from b and 67 at 19° from the normal to the bc plane, with a harmonic mean of 5.75. Their density-of-states mass, with all bands and valleys, is 9.01 mₑ. At the edge's own wavevector, the next band lies 0.21 eV higher. Among the states within 0.1 eV of the edge, that vertical distance falls to about 0.10 eV.", "Holes, whose edge lies at the zone-boundary point k = (0, 0.5, −0.5): 3.82 mₑ at 8° from c, 38.7 at 9° from a and 270 at 3° from the normal to the ac plane, with a harmonic mean of 10.3. Their density-of-states mass, with all bands and valleys, is 11.5 mₑ. At the edge's own wavevector, the next band lies 0.90 eV lower. Among the states within 0.1 eV of the edge, that vertical distance falls to about 0.80 eV.", "HSE06 puts the conduction bottom at zone-boundary point k = (0.5, 0, 0), so the electrons' masses may differ from these.", "The gap of these bands, 1.19 eV, is well under HSE06's with spin–orbit coupling, 2.06, so their edges may be other states than the real ones, or have other shapes.", "The remaining notes are on the crystal's structure and ground state.", "Its volume ends 7% smaller than in the measured structure from which it began. The calculation leaves out thermal and zero-point expansion.", "In our tests on crystals of molecules, so narrow a gap in r²SCAN+rVV10 was typically 40 to 50% narrower than HSE06's."], "on_the_method": {"known_error": "We have no test on crystals of molecules or on bands as narrow as its electrons' and holes', whose masses depend strongly on the functional, and whose real carriers often hop as small polarons."}}, "run_times": {"this_property": ["r²SCAN+rVV10 single point with band energies, 6 runs (51 atoms, 18 k-points): from 7 s (bands at 2 k-points) to 45 s (bands at 320 k-points) on 16 vCPUs (AMD EPYC), summing to 2.7 min.", "BoltzTraP2, band interpolation and Boltzmann transport (51 atoms, 5 bands, 393 irreducible k-points): 4 s on 4 vCPUs (Intel Xeon).", "Together these used 44 vCPU-minutes."]}}